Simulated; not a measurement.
{"material": "amorphous SiO₂/largely crystalline HfO₂ with an oxide layer of 75% Ga and 25% Al", "family": "dipole layers between amorphous silica and largely crystalline hafnia", "design": {"dopant": "Al", "codopant": "Ga", "share": 75}, "added_cations_1e14_per_cm2": {"Al": 1.81, "Ga": 5.44}, "method": "Learned potentials made this structure. NEP89 quenched the two films, and PET-MAD relaxed them, and then, with every mass set to 25 u, melted the middle of the stack at 5000 K, held it at 3200 K for 4.5 ps, cooled it to 1400 K in 9 ps and then to 100 K, and relaxed it. r²SCAN at 500 eV (PAW, Γ point, dipole correction) then relaxed it for up to 12 steps, towards 0.12 eV/Å. Atoms tagged 0 stayed where the potentials put them, and those tagged 2 moved as one body. The undoped stacks' and crystalline oxides' values were calculated beforehand in the DFT code, with the same PAW files. A threshold shift is the vacuum step of a blank, which is the same stack with a layer of HfO₂, less this stack's.", "check_against_measurements": "This method missed its check: for six elements, differences between mean shifts were 0.32 V off, where 0.25 was allowed and predicting no change gives 0.44. That supports a large change's direction, and not its size. The other quantities are unchecked. Measured with Al alone, in other stacks: +40 mV for each 10¹⁴/cm² (Suarez-Segovia et al., IEEE Electron Device Letters), and +0.12 V for 0.56 nm of its oxide (Zheng et al., IEEE Transactions on Electron Devices, 2022). No measured shift was compared for Ga.", "limits": "There is no silicon channel, gate metal or fixed charge, and the layer was put at the interface by hand. The potentials have no explicit long-range electrostatics. PET-MAD's energies favour large dipoles more than r²SCAN's do, so it probably exaggerates differences between layers. The slab's free faces can set its gap. The melt's height is fixed by an assumed volume for each oxide, which the added thickness mostly repeats.", "note": "This is one small glass. Its step scatters from glass to glass by 0.6 to 1.2 V, depending on the layer, so only the mean of many is a prediction. A state's shares are as the DFT code divides it among the atoms, and another division would give other shares.", "zero_of_the_shifts": "The blank only adds HfO₂ to HfO₂, which should shift nothing, yet its vacuum step lies 0.26 ± 0.05 V from that of the stack with no layer, for an unknown cause. So the zero of these shifts is unsure by about that much, and those from the blank were mostly more negative than the measured ones.", "threshold_shift_of_all_cells_V": {"mean": 0.098, "standard_error": 0.073, "cells": 128, "mean_from_the_stack_with_no_layer": 0.363}, "r2SCAN": {"vacuum_step_hafnia_less_silica_eV": -1.393, "slab_gap_eV": 3.976, "highest_filled_state_shares": {"O": 0.94, "Si": 0.0, "Hf": 0.01, "Al": 0.02, "Ga": 0.03}, "lowest_empty_state_shares": {"O": 0.52, "Si": 0.02, "Hf": 0.36, "Al": 0.01, "Ga": 0.1}, "threshold_shift_V": -0.252, "largest_force_left_eV_per_angstrom": 0.091, "dopants": {"Al": {"effective_coordination_number": 3.87, "oxygen_bond_angstrom": 1.791, "share_of_its_oxygens_on_Si": 0.0, "share_of_its_oxygens_on_Hf": 0.88}, "Ga": {"effective_coordination_number": 4.07, "oxygen_bond_angstrom": 1.857, "share_of_its_oxygens_on_Si": 0.11, "share_of_its_oxygens_on_Hf": 0.79}}, "Si_O_Si_bridges": 47, "oxygens_on_one_Si": 2, "O_O_bonds": 0}, "structure_from_the_learned_potentials": {"cell_angstrom": [10.5, 10.5, 28.0], "elements": "O Si Si O O Si Si O O Si O O Si O O O O O Si O O O O O O O O O Si O O Si O O O Si Si O O O Si O O O Si O O Si O O Si Si Si O Si O O O O Si O O Si Si Si O Si Si O O O O O O Hf O Hf Hf O O O O Hf Hf O Hf O O O O O O Hf Hf O O Hf Hf O O Hf O O Hf Hf O O O O Hf Hf O O Hf O O Hf O O O O O Hf O O Hf O Hf O Hf O O O O Hf O O O Hf O O O O Hf Al Ga O O Ga O O O O Ga O Ga O Ga Ga O Al O O O", "tags": "01110100000101101000111101010101000000001111011110100011100101011101100111221122212122111222121122112212222111121121112212121211122222121122112111111111111111111111", "positions_angstrom": [[0.079, 10.281, 7.379], [8.854, 3.844, 10.865], [6.736, 5.651, 10.451], [1.226, 3.511, 9.502], [1.404, 2.57, 7.175], [6.863, 3.317, 8.81], [5.028, 10.358, 6.743], [2.867, 2.865, 5.065], [10.083, 4.404, 7.398], [9.795, 4.608, 5.787], [2.537, 8.238, 8.147], [8.39, 3.277, 9.4], [1.362, 2.436, 5.553], [8.792, 8.563, 11.417], [4.281, 0.369, 10.539], [9.0, 10.304, 5.22], [7.533, 6.948, 9.867], [5.268, 10.115, 8.322], [1.043, 3.939, 7.975], [8.203, 4.44, 5.436], [8.586, 9.194, 8.893], [5.494, 6.204, 11.296], [1.421, 1.818, 11.395], [0.444, 7.273, 12.03], [4.459, 1.349, 6.44], [4.743, 0.2, 15.163], [0.972, 0.906, 5.163], [4.248, 8.222, 10.102], [0.024, 10.211, 5.741], [9.874, 5.094, 10.904], [4.045, 9.175, 6.21], [4.857, 1.874, 10.816], [6.815, 3.069, 7.219], [0.403, 8.743, 5.22], [2.076, 5.134, 7.58], [9.358, 0.05, 8.431], [3.682, 5.298, 7.802], [0.218, 3.483, 5.026], [10.279, 6.094, 5.337], [7.656, 1.917, 5.1], [4.073, 6.696, 10.682], [1.321, 5.805, 14.393], [7.507, 4.584, 11.423], [3.633, 2.96, 10.781], [0.621, 7.326, 5.96], [3.793, 5.669, 9.415], [5.55, 1.761, 12.269], [5.023, 9.612, 9.843], [6.502, 9.389, 10.501], [2.228, 7.192, 5.75], [10.399, 8.676, 11.408], [4.264, 2.882, 5.911], [7.805, 0.562, 5.965], [8.265, 0.832, 7.51], [10.418, 1.281, 11.171], [5.92, 2.282, 9.646], [6.335, 4.827, 9.105], [6.435, 10.212, 5.961], [4.238, 3.925, 7.168], [0.779, 5.859, 11.199], [4.31, 6.599, 7.048], [1.245, 6.416, 9.744], [3.308, 7.849, 6.758], [2.047, 3.24, 10.877], [1.142, 7.748, 8.828], [9.935, 0.856, 9.699], [7.058, 3.302, 5.648], [7.806, 8.512, 10.135], [3.052, 6.718, 11.929], [5.545, 3.432, 5.031], [0.199, 7.421, 7.545], [9.475, 2.531, 11.613], [1.862, 7.312, 19.114], [3.866, 0.1, 19.4], [4.218, 3.811, 21.448], [0.337, 3.814, 22.922], [5.207, 9.056, 18.563], [6.335, 0.843, 13.822], [5.634, 5.566, 20.965], [3.104, 5.561, 21.16], [2.778, 0.31, 22.97], [0.171, 2.976, 16.627], [6.882, 2.06, 22.548], [1.192, 5.484, 18.825], [8.356, 5.561, 21.16], [6.883, 9.06, 22.548], [5.395, 1.564, 18.063], [8.435, 2.089, 17.562], [3.52, 2.651, 16.652], [8.028, 7.31, 22.972], [5.587, 3.814, 22.92], [5.631, 2.064, 20.963], [3.299, 2.122, 18.732], [1.633, 9.059, 22.55], [4.955, 5.274, 17.021], [9.668, 4.139, 19.285], [1.633, 5.56, 22.55], [4.22, 7.311, 21.449], [4.754, 7.27, 19.319], [6.984, 10.033, 18.829], [1.633, 2.06, 22.548], [0.337, 0.314, 22.921], [7.148, 6.743, 14.776], [9.47, 3.811, 21.448], [9.469, 7.313, 21.448], [0.336, 7.316, 22.924], [0.382, 2.065, 20.964], [1.693, 3.458, 18.976], [7.268, 6.128, 18.068], [8.793, 2.34, 15.562], [5.707, 5.294, 18.891], [3.105, 9.06, 21.16], [7.352, 9.607, 13.938], [0.264, 4.891, 15.765], [8.028, 0.31, 22.971], [0.328, 9.248, 17.643], [5.429, 6.707, 15.63], [3.332, 9.229, 17.394], [2.778, 7.308, 22.973], [3.104, 2.063, 21.159], [9.277, 7.294, 19.371], [8.355, 9.062, 21.16], [1.969, 9.295, 18.838], [2.779, 3.81, 22.974], [10.387, 10.317, 12.087], [9.469, 0.312, 21.447], [2.03, 5.156, 16.979], [7.145, 1.788, 19.052], [1.588, 0.941, 18.554], [4.218, 0.312, 21.447], [5.586, 0.315, 22.921], [0.384, 5.566, 20.966], [8.355, 2.062, 21.158], [5.586, 7.314, 22.923], [8.857, 9.133, 18.533], [0.383, 9.064, 20.964], [9.381, 0.535, 19.337], [5.59, 8.32, 16.757], [6.884, 5.56, 22.55], [5.634, 9.064, 20.965], [4.226, 3.821, 19.373], [8.366, 8.816, 16.742], [8.029, 3.81, 22.972], [0.02, 2.265, 18.53], [3.561, 9.328, 15.579], [0.382, 9.578, 15.784], [6.934, 3.716, 19.212], [9.931, 0.643, 15.321], [9.181, 10.351, 13.757], [3.932, 7.797, 14.689], [10.144, 5.823, 17.443], [9.147, 4.138, 14.911], [8.254, 1.478, 13.646], [5.052, 1.663, 16.283], [1.69, 4.578, 11.741], [2.919, 6.422, 13.769], [6.572, 2.146, 15.374], [8.076, 8.23, 15.06], [3.51, 4.456, 16.21], [4.098, 5.221, 14.63], [8.801, 5.673, 18.648], [1.98, 9.705, 15.052], [9.8, 8.683, 14.433], [0.606, 8.858, 9.94]]}, "structure_after_r2SCAN": {"cell_angstrom": [10.5, 10.5, 28.0], "elements": "O Si Si O O Si Si O O Si O O Si O O O O O Si O O O O O O O O O Si O O Si O O O Si Si O O O Si O O O Si O O Si O O Si Si Si O Si O O O O Si O O Si Si Si O Si Si O O O O O O Hf O Hf Hf O O O O Hf Hf O Hf O O O O O O Hf Hf O O Hf Hf O O Hf O O Hf Hf O O O O Hf Hf O O Hf O O Hf O O O O O Hf O O Hf O Hf O Hf O O O O Hf O O O Hf O O O O Hf Al Ga O O Ga O O O O Ga O Ga O Ga Ga O Al O O O", "tags": "01110100000101101000111101010101000000001111011110100011100101011101100111221122212122111222121122112212222111121121112212121211122222121122112111111111111111111111", "positions_angstrom": [[0.079, 10.281, 7.379], [8.896, 3.891, 10.848], [6.755, 5.666, 10.459], [1.222, 3.51, 9.496], [1.404, 2.57, 7.175], [6.88, 3.333, 8.807], [5.028, 10.358, 6.743], [2.867, 2.865, 5.065], [10.083, 4.404, 7.398], [9.795, 4.608, 5.787], [2.537, 8.238, 8.147], [8.406, 3.304, 9.395], [1.362, 2.436, 5.553], [8.819, 8.602, 11.406], [4.285, 0.38, 10.529], [9.0, 10.304, 5.22], [7.521, 6.98, 9.88], [5.268, 10.115, 8.322], [1.043, 3.939, 7.975], [8.203, 4.44, 5.436], [8.582, 9.201, 8.888], [5.492, 6.19, 11.292], [1.464, 1.836, 11.378], [0.468, 7.314, 12.007], [4.459, 1.349, 6.44], [4.854, 0.288, 15.055], [0.972, 0.906, 5.163], [4.315, 8.218, 10.038], [0.024, 10.211, 5.741], [9.916, 5.137, 10.883], [4.045, 9.175, 6.21], [4.868, 1.89, 10.771], [6.815, 3.069, 7.219], [0.403, 8.743, 5.22], [2.076, 5.134, 7.58], [9.358, 0.05, 8.431], [3.682, 5.298, 7.802], [0.218, 3.483, 5.026], [10.279, 6.094, 5.337], [7.656, 1.917, 5.1], [4.105, 6.71, 10.629], [1.397, 5.912, 14.228], [7.554, 4.622, 11.424], [3.656, 2.982, 10.73], [0.621, 7.326, 5.96], [3.809, 5.657, 9.4], [5.582, 1.814, 12.21], [5.049, 9.633, 9.843], [6.524, 9.437, 10.517], [2.228, 7.192, 5.75], [10.424, 8.712, 11.391], [4.264, 2.882, 5.911], [7.805, 0.562, 5.965], [8.265, 0.832, 7.51], [10.46, 1.318, 11.13], [5.934, 2.274, 9.599], [6.354, 4.84, 9.112], [6.435, 10.212, 5.961], [4.238, 3.925, 7.168], [0.824, 5.898, 11.198], [4.31, 6.599, 7.048], [1.274, 6.431, 9.729], [3.308, 7.849, 6.758], [2.074, 3.262, 10.856], [1.143, 7.756, 8.821], [9.946, 0.883, 9.672], [7.058, 3.302, 5.648], [7.813, 8.537, 10.146], [3.041, 6.785, 11.828], [5.545, 3.432, 5.031], [0.199, 7.421, 7.545], [9.542, 2.581, 11.572], [1.951, 7.417, 18.954], [3.979, 0.236, 19.207], [4.301, 3.941, 21.252], [0.419, 3.944, 22.727], [5.294, 9.177, 18.371], [6.427, 0.902, 13.725], [5.717, 5.696, 20.769], [3.187, 5.691, 20.964], [2.861, 0.44, 22.775], [0.267, 3.091, 16.447], [6.965, 2.19, 22.353], [1.264, 5.595, 18.637], [8.438, 5.691, 20.965], [6.966, 9.189, 22.353], [5.488, 1.751, 17.898], [8.523, 2.241, 17.397], [3.58, 2.752, 16.473], [8.11, 7.439, 22.776], [5.67, 3.944, 22.724], [5.714, 2.194, 20.767], [3.381, 2.251, 18.553], [1.716, 9.188, 22.354], [5.054, 5.33, 16.836], [9.762, 4.282, 19.082], [1.716, 5.69, 22.355], [4.302, 7.441, 21.254], [4.863, 7.39, 19.125], [7.063, 10.168, 18.626], [1.716, 2.19, 22.353], [0.42, 0.444, 22.726], [7.249, 6.809, 14.605], [9.553, 3.941, 21.253], [9.552, 7.442, 21.253], [0.419, 7.445, 22.729], [0.465, 2.195, 20.769], [1.781, 3.577, 18.813], [7.346, 6.229, 17.826], [8.886, 2.464, 15.404], [5.801, 5.413, 18.705], [3.188, 9.19, 20.965], [7.446, 9.676, 13.831], [0.345, 4.998, 15.589], [8.111, 0.44, 22.775], [0.416, 9.356, 17.493], [5.534, 6.777, 15.463], [3.404, 9.316, 17.251], [2.86, 7.438, 22.777], [3.187, 2.192, 20.964], [9.338, 7.412, 19.175], [8.437, 9.191, 20.964], [2.042, 9.398, 18.69], [2.862, 3.94, 22.778], [10.432, 10.356, 12.034], [9.551, 0.442, 21.251], [2.124, 5.277, 16.81], [7.232, 1.936, 18.88], [1.679, 1.06, 18.371], [4.301, 0.442, 21.252], [5.669, 0.445, 22.725], [0.467, 5.695, 20.77], [8.438, 2.192, 20.963], [5.669, 7.444, 22.728], [8.94, 9.26, 18.356], [0.466, 9.194, 20.769], [9.47, 0.663, 19.147], [5.643, 8.417, 16.56], [6.966, 5.69, 22.354], [5.716, 9.194, 20.77], [4.309, 3.96, 19.18], [8.426, 8.898, 16.596], [8.112, 3.94, 22.777], [0.117, 2.38, 18.349], [3.691, 9.396, 15.449], [0.519, 9.694, 15.642], [7.044, 3.862, 19.082], [10.038, 0.747, 15.212], [9.254, 10.434, 13.686], [4.037, 7.883, 14.525], [10.224, 5.952, 17.242], [9.24, 4.246, 14.719], [8.331, 1.558, 13.53], [5.134, 1.794, 16.125], [1.734, 4.602, 11.715], [3.0, 6.526, 13.658], [6.666, 2.25, 15.234], [8.177, 8.289, 14.92], [3.587, 4.554, 16.034], [4.182, 5.304, 14.458], [8.879, 5.802, 18.434], [2.114, 9.803, 14.912], [9.915, 8.77, 14.333], [0.604, 8.878, 9.91]]}, "run_times": ["melt and quench of 2 cells with the learned potential PET-MAD, 64 runs (164 atoms): 2,758 to 4,999 s each on 4 vCPUs (AMD EPYC, Intel Xeon).", "r²SCAN relaxation, 128 runs (164 atoms): 114 to 558 s each on 16 vCPUs (AMD EPYC, Intel Xeon).", "HSE06 single point, 4 runs (164 atoms): 427 to 525 s each on 16 vCPUs (AMD EPYC)."]}